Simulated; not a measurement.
{"formula": "LaMgIr", "space_group": "P-62m", "property": "relaxed structure and formation energy", "method": {"name": "r²SCAN", "program": "our DFT code", "known_error": "On alloys and other crystals with few anions or none in our tests, it missed measured formation enthalpies by 0.05 eV per atom and volumes by 1.5% on average. Its competing phases and elements may have used any of our builds. Put on one zero, their energies agreed within 0.13 meV per atom in nine of ten, but about one magnetic run in fifty ended in another state."}, "notes": ["A learned potential took the relaxation's first steps, and DFT finished it. No distortion of lower symmetry was looked for, except any that an order of spins or orbitals brings, so the crystal may be unstable against one.", "The values with spin–orbit coupling rest on a further run, with no atom moved. All the others leave it out. In our tests on six compounds, our DFT code and VASP differed by 0.01 eV per atom on average in the coupling's effect on the formation energy.", "The hull is built from a list of measured and predicted phases of these elements, in the same method. Most of those were relaxed by a learned potential and then loosely by DFT, which in a few left the potential's cell as it was.", "In our tests the cohesive energies of 22 transition metals missed by 0.4 eV per atom on average, and a compound carries its elements' errors in proportion.", "The states at the Fermi level are averaged over about 0.1 eV.", "A label such as Ir1 counts that element's sites, in the structure's order.", "The formation energy is relative to double hcp La, hcp Mg and fcc Ir."], "structure": {"cell": {"a": 7.462, "c": 4.191}, "sites": [["La", "3f", 0.4146, 0, 0], ["Mg", "3g", 0.764, 0, 0.5], ["Ir", "1a", 0, 0, 0], ["Ir", "2d", "1/3", "2/3", 0.5]], "relaxed_in": "r²SCAN", "before_relaxation": {"source": "a calculated one from the Open Quantum Materials Database", "space_group": "P-62m", "cell": {"a": 7.473, "c": 4.211}, "sites": [["La", "3f", 0.4129, 0, 0], ["Mg", "3g", 0.7624, 0, 0.5], ["Ir", "1a", 0, 0, 0], ["Ir", "2d", "1/3", "2/3", 0.5]]}}, "values": {"formation_energy_eV_per_atom": -0.646, "energy_above_hull_meV_per_atom": 11, "cohesive_energy_eV_per_atom": 4.9, "band_gap_eV": 0.0, "states_at_fermi_level_per_eV_per_atom": 0.53, "unenhanced_sommerfeld_coefficient_mJ_per_K2_per_mol_of_atoms": 1.26, "density_g_per_cm3": 8.76, "volume_Å3_per_atom": 22.46, "magnetic_order": "none", "formation_energy_with_spin_orbit_eV_per_atom": -0.62, "band_gap_with_spin_orbit_eV": 0.0, "states_at_fermi_level_with_spin_orbit_per_eV_per_atom": 0.55, "dimensions_of_bonding": 3, "is_polar": false, "nearest_neighbours_Å": {"Mg–Ir": 2.74, "La–Ir": 3.07}, "neighbours": {"La": "5 Ir (4 at 3.07 and 1 at 3.09 Å), 6 Mg (2 at 3.34 and 4 at 3.41 Å) and 4 La at 3.89 Å", "Mg": "4 Ir (2 at 2.74 and 2 at 2.92 Å), 2 Mg at 3.05 Å and 6 La (2 at 3.34 and 4 at 3.41 Å)", "Ir1": "6 Mg at 2.74 Å and 3 La at 3.09 Å", "Ir2": "3 Mg at 2.92 Å and 6 La at 3.07 Å"}, "lowest_mixture_of_other_formulas": [{"formula": "La2MgIr2", "space_group": "C2/c", "share_of_atoms": 0.556, "formation_energy_eV_per_atom": -0.684, "structure_is_from": "Alexandria"}, {"formula": "LaMg2Ir", "space_group": "Cmcm", "share_of_atoms": 0.444, "formation_energy_eV_per_atom": -0.497, "structure_is_from": "OQMD"}], "energy_above_that_mixture_meV_per_atom": -45}, "notes_on_the_results": {"notes": ["The crystal lies 11 meV per atom above another structure of this formula, one built by analogy with a form of LaMgRh, in space group Pnma. That structure has a formation energy of −0.656 eV per atom and 22.4 Å³ per atom, and is listed with 24 atoms in its primitive cell. On its own mesh of k-points, that structure's gap is zero in r²SCAN.", "No lower state came from starting with parallel or opposed spins."]}, "run_times": {"relaxation_and_ground_state": ["The learned potential PET-MAD, first guess at the structure, which DFT may not use (9 atoms): 11 s on 4 vCPUs (Intel Xeon).", "Our DFT code, r²SCAN single point, 10 runs (9 atoms): from 17 s (225 k-points, light settings) to 43 s (225 k-points, spin-polarised, light settings) on 4 vCPUs (Intel Xeon), summing to 4.3 min.", "Our DFT code, r²SCAN single point, 4 runs (18 atoms, spin-polarised, light settings): from 9 s (5×5×5 k-mesh) to 49 s (162 k-points) on 16 vCPUs, summing to 1.7 min.", "Our DFT code, r²SCAN relaxation (9 atoms, 225 k-points, 5 steps): 29 s on 4 vCPUs (Intel Xeon).", "Our DFT code, r²SCAN single point with band energies (9 atoms, 270 k-points, bands at 120 k-points): 9 s on 16 vCPUs (AMD EPYC).", "Our DFT code, r²SCAN single point with density of states (9 atoms, 112 k-points, 896-point k-mesh for the density of states): 31 s on 4 vCPUs (Intel Xeon).", "Our DFT code, r²SCAN+SOC single point with density of states (9 atoms, 112 k-points, 896-point k-mesh for the density of states): 29 s on 16 vCPUs (Intel Xeon).", "Together these used 59 vCPU-minutes."]}}